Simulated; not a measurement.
{"formula": "YCoC2", "space_group": "Amm2", "property": "orbital make-up of the electronic states", "method": {"name": "r²SCAN, with Löwdin's projections of the states", "program": "our DFT code", "known_error": "In our tests on 61 crystals, our DFT code and VASP agreed within 0.05 eV on a centre and 1 point on a share nine times in ten, but another choice of orbitals often changes a share by 10 to 60% of itself, and typically moves a centre by 0.1 eV, or by 0.3 for an early metal's d and 0.7 for a metal's p."}, "notes": ["Our DFT code projects the states on free atoms' orbitals, made orthogonal by Löwdin's method, and our own script averages over energy, so counts and shares are approximate.", "A shell's centre is the mean energy of the middle 80% of its filled states, over all its element's atoms, and its marks are the means around their 10% and 90% points. Its count includes its share of the bonds, so a formally empty shell has one too.", "Energies are from the Fermi level, and states are counted down to −12 eV, or −17 for Y 4d and C 2p. A shell may have gaps between its marks, so its centre is a mean and needn't be a level. Weight in a distant band can pull a mark far out, and the centre too.", "Densities of states are of both spins, and are converged to about 5%, except beside narrow peaks and in dips. Those at the Fermi level are averaged over about 0.1 eV, so beside a steep edge they take in its tail.", "The rest of the states lies in shells that aren't named, such as most elements' outer s, or in no orbital, as between the atoms. Most metals' empty p shells aren't projected on, so their neighbours' counts and shares take in part of that weight.", "The d shell of Y is wide enough to take in part of the neighbours' states, so its weight in the filled states and at the Fermi level can be too high.", "The remaining notes are on the crystal's structure and ground state.", "The crystal lies 5 meV per atom above another structure of this formula, one built by analogy with a form of SmCoC₂, in space group Cc.", "r²SCAN puts the magnetic metals Cr, Fe and Co too low in energy beside many of their compounds, so one that has been made can seem unstable, most of all where that element is among its competing phases."], "structure": {"cell": {"a": 3.582, "b": 4.473, "c": 5.958}, "sites": [["Y", "2a", 0, 0, 0], ["Co", "2b", 0.5, 0, 0.3847], ["C", "4e", 0.5, 0.1538, 0.6932]], "relaxed_in": "r²SCAN", "starting_structure": "a calculated one from the Materials Project"}, "values": {"filled_shells": {"Y 4d": {"electrons_per_atom": 1.9, "centre_eV": -3.81, "lower_mark_eV": -10.4, "upper_mark_eV": -0.8}, "Co 3d": {"electrons_per_atom": 7.8, "centre_eV": -1.85, "lower_mark_eV": -4.7, "upper_mark_eV": -0.5}, "C 2p": {"electrons_per_atom": 3.3, "centre_eV": -5.16, "lower_mark_eV": -10.0, "upper_mark_eV": -1.8}}, "states_at_the_fermi_level_per_eV_per_atom": 0.35, "mean_states_per_eV_per_atom_in_ranges_from_the_fermi_level": {"−1.5 to 0 eV": 0.7, "−0.3 to 0 eV": 0.37, "0 to 0.3 eV": 0.34, "0 to 1.5 eV": 0.3}, "shares_at_the_fermi_level_percent": {"Co 3d": 56, "Y 4d": 19, "C 2p": 18, "the rest": 7}, "states_at_the_fermi_level_per_eV_per_atom_of_its_element": {"Y 4d": 0.26, "Co 3d": 0.79, "C 2p": 0.13}}, "ground_state": {"method": "r²SCAN", "program": "our DFT code", "energy_above_hull_meV_per_atom": 5, "magnetic_order": "none"}, "notes_on_the_results": {"notes": ["Within 1.5 eV of the Fermi level the density of states, per eV and atom and averaged over about 0.1 eV, is highest (1.17) at −1.15 eV. It stays above half of that from −1.88 to −0.88 eV. Within 1.5 eV of the Fermi level it is lowest (0.21) at the upper end of that range."]}, "run_times": {"this_property": ["Our DFT code, r²SCAN single point with density of states (4 atoms, 10×10×10 k-mesh, 18×18×18 k-mesh for the density of states): 37 s on 4 vCPUs (AMD EPYC)."]}}